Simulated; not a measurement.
{"formula": "Ce6Mg23Ge", "space_group": "Fm-3m", "property": "magnetic moments under pressure", "method": {"name": "r²SCAN, from cells of slightly less and more volume with the shape and atoms relaxed, at 0 K", "program": "dft", "known_error": "In our tests of r²SCAN on three strongly magnetic metals, the net moment's fall with pressure was within 12% of the measured one in two of them, but three times too small in YFe₂, and in 29 crystals whose d ln m/d ln V was 1 or more, another meta-GGA found no magnetic order in half, and typically differed by a factor of two in the rest."}, "notes": ["The remaining notes are on the crystal's structure and ground state.", "r²SCAN leaves the 4f electron of trivalent Ce at the Fermi level, which can make an insulator a metal. A partly filled 4f shell has several states in r²SCAN, and a calculation can end in one that is up to 0.1 eV per atom above the lowest.", "r²SCAN can give a metal moments that are too large, or that the real one lacks, and can choose the wrong order."], "caution": "The crystal's structure or ground state is in some doubt; see the notes after the results.", "structure": {"cell": {"a": 14.582}, "sites": [["Ce", "24e", 0.2947, 0, 0], ["Mg", "4a", 0, 0, 0], ["Mg", "24d", 0, 0.25, 0.25], ["Mg", "32f", 0.1222, 0.1222, 0.1222], ["Mg", "32f", 0.3284, 0.3284, 0.3284], ["Ge", "4b", 0.5, 0.5, 0.5]], "relaxed_in": "r²SCAN", "starting_structure": "a measured one from the Crystallography Open Database"}, "values": {"log_moment_slope_with_log_volume": null, "hydrostatic_bulk_modulus_GPa": null}, "ground_state": {"method": "r²SCAN", "program": "dft", "energy_above_hull_meV_per_atom": 0, "magnetic_order": "ferrimagnetic", "kind_of_order_is_decided_in_this_method": false}, "notes_on_the_results": {"notes": ["Under pressure the energy jumps in a strained cell, as it does where the electrons end in another state, so no slope is given.", "The remaining notes are on the crystal's structure and ground state.", "The magnetic order is undecided, since the lowest states are too close to rank with confidence."]}, "run_times": {"this_property": ["r²SCAN relaxation in a fixed cell, 5 runs (30 atoms, 5×5×5 k-mesh, spin-polarised): from 2.8 min (1 step) to 7.2 min (3 steps) on 16 vCPUs (AMD EPYC), summing to 22 min.", "r²SCAN relaxation in a fixed cell (30 atoms, 5×5×5 k-mesh, spin-polarised, 3 steps): 17 min on 32 vCPUs (AMD EPYC).", "Together these used 15 vCPU-hours."]}}